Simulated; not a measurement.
{"formula": "Ni4Sb", "space_group": "Imma", "property": "relaxed structure and formation energy", "method": {"name": "r²SCAN", "program": "dft", "known_error": "On magnetic metals in our tests, it missed measured formation enthalpies by 0.08 eV per atom and volumes by 2% on average. Its competing phases and elements may have used any of our builds. Put on one zero, their energies agreed within 0.13 meV per atom in nine of ten, but about one magnetic run in fifty ended in another state."}, "notes": ["A learned potential took the relaxation's first steps, and DFT finished it. No distortion of lower symmetry was looked for, except any that an order of spins or orbitals brings, so the crystal may be unstable against one.", "The values with spin–orbit coupling rest on a further run, with no atom moved and the spins started along c. All the others leave it out.", "The hull is built from a list of measured and predicted phases of these elements, in the same method. Most of those were relaxed by a learned potential and then loosely by DFT, which in a few left the potential's cell as it was.", "In our tests the cohesive energies of 22 transition metals missed by 0.4 eV per atom on average, and a compound carries its elements' errors in proportion.", "The states at the Fermi level are averaged over about 0.1 eV.", "A label such as Ni1 counts that element's sites, in the structure's order.", "The formation energy is relative to ferromagnetic fcc Ni and rhombohedral Sb.", "Our list of phases has no other structure of this formula, so none was compared."], "caution": "Some of these results are doubtful; see the notes after them.", "values": {"formation_energy_eV_per_atom": 0.0, "energy_above_hull_meV_per_atom": 102, "cohesive_energy_eV_per_atom": 4.23, "band_gap_eV": 0.0, "states_at_fermi_level_per_eV_per_atom": 0.94, "unenhanced_sommerfeld_coefficient_mJ_per_K2_per_mol_of_atoms": 2.21, "density_g_per_cm3": 9.63, "volume_Å3_per_atom": 12.3, "magnetic_order": "ferromagnetic", "kind_of_order_is_decided_in_this_method": true, "net_moment_μB_per_formula_unit": 1.62, "formation_energy_with_spin_orbit_eV_per_atom": 0.003, "band_gap_with_spin_orbit_eV": 0.0, "states_at_fermi_level_with_spin_orbit_per_eV_per_atom": 0.94, "dimensions_of_bonding": 3, "is_polar": false, "nearest_neighbours_Å": {"Ni–Ni": 2.35, "Ni–Sb": 2.56}, "neighbours": {"Ni1": "8 Ni (2 at 2.42, 2 at 2.56 and 4 at 2.68 Å) and 4 Sb at 2.70 Å [cuboctahedron]", "Ni2": "10 Ni (4 at 2.54, 4 at 2.68 and 2 at 2.69 Å) and 3 Sb (2 at 2.56 and 1 at 2.66 Å)", "Ni3": "8 Ni at 2.35 to 2.75 Å and 3 Sb (2 at 2.62 and 1 at 2.75 Å)", "Sb": "13 Ni at 2.56 to 2.75 Å"}, "shortest_distances_of_other_pairs_Å": {"Sb–Sb": 3.72}, "lowest_mixture_of_other_formulas": [{"formula": "Ni", "share_of_atoms": 0.6}, {"formula": "NiSb", "space_group": "P6_3/mmc", "share_of_atoms": 0.4, "formation_energy_eV_per_atom": -0.255, "structure_is_from": "the Materials Project"}], "energy_above_that_mixture_meV_per_atom": 102}, "structure": {"cell": {"a": 3.912, "b": 5.118, "c": 12.287}, "sites": [["Ni", "4a", 0, 0, 0], ["Ni", "4e", 0, 0.25, 0.3935], ["Ni", "8h", 0, 0.0186, 0.1968], ["Sb", "4e", 0, 0.25, 0.6097]], "relaxed_in": "r²SCAN", "before_relaxation": {"source": "a calculated one from the Alexandria database", "space_group": "Imma", "cell": {"a": 3.956, "b": 5.144, "c": 12.422}, "sites": [["Ni", "4a", 0, 0, 0], ["Ni", "4e", 0, 0.25, 0.3948], ["Ni", "8h", 0, 0.0164, 0.1967], ["Sb", "4e", 0, 0.25, 0.6104]]}}, "notes_on_the_results": {"notes": ["DFT often gives a metal weak moments that the real one lacks, so this one's may not be real."]}, "run_times": {"relaxation_and_ground_state": ["The learned potential PET-OMat, first guess at the structure, which DFT may not use (10 atoms): 6 s on 4 vCPUs (AMD EPYC).", "r²SCAN single point, 8 runs (10 atoms): from 17 s (243 k-points, light settings) to 62 s (243 k-points, spin-polarised, light settings) on 4 vCPUs (Intel Xeon), summing to 4.8 min.", "r²SCAN single point, 11 runs (spin-polarised): from 14 s (20 atoms, 200 k-points, light settings) to 56 s (20 atoms, 400 k-points) on 16 vCPUs, summing to 5.7 min.", "r²SCAN relaxation, 3 runs (spin-polarised): from 25 s (10 atoms, 320 k-points, 6 steps) to 60 s (10 atoms, 800 k-points, 4 steps) on 16 vCPUs (Intel Xeon), summing to 2.3 min.", "r²SCAN single point, 3 runs (10 atoms, 243 k-points, spin-polarised, light settings): 2.0 to 4.0 min each on 16 vCPUs (Intel Xeon), summing to 9.8 min.", "r²SCAN single point with band energies (10 atoms, 800 k-points, bands at 327 k-points, spin-polarised): 48 s on 16 vCPUs (Intel Xeon).", "r²SCAN single point with density of states (10 atoms, 144 k-points, 1,152-point k-mesh for the density of states, spin-polarised): 18 s on 16 vCPUs (Intel Xeon).", "r²SCAN+SOC single point with density of states (10 atoms, 144 k-points, 1,152-point k-mesh for the density of states): 82 s on 16 vCPUs (Intel Xeon).", "Together these used 5.7 vCPU-hours."]}}